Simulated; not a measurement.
{"formula": "BN", "space_group": "F-43m", "property": "self-trapping of a carrier as a small polaron", "of": {"carrier": "electron"}, "method": {"name": "r²SCAN supercell at one k-point, searched from several distortions in PBEsol, with the carrier's self-interaction avoided by taking its energy from an orbital of the distorted, neutral cell and its forces from a run with a twentieth of it", "program": "VASP 6.6.1, with our DFT code for the permittivities", "known_error": "In 34 cases in oxides and halides, of which only three were free holes, it agreed with measurement on whether a carrier traps itself."}, "notes": ["A starting distortion around a single atom was calculated for B, and for no other element.", "The remaining notes are on the crystal's structure and ground state.", "The measured crystal that matches it was made under high pressure, and may be only metastable at normal pressure.", "A real form can lie above another if it is made at high pressure or temperature. DFT can also misrank two forms, as r²SCAN puts rutile above anatase, and hcp Co above bcc.", "The gap in r²SCAN is typically 20 to 30% too narrow, by our tests."], "structure": {"cell": {"a": 3.61}, "sites": [["B", "4a", 0, 0, 0], ["N", "4c", 0.25, 0.25, 0.25]], "relaxed_in": "r²SCAN", "starting_structure": "a measured one from the Crystallography Open Database"}, "values": {"trapping_energy_eV": 0.0}, "ground_state": {"method": "r²SCAN", "program": "our DFT code", "energy_above_hull_meV_per_atom": 59, "magnetic_order": "none"}, "notes_on_the_results": {"notes": ["The supercell has 128 atoms, and its images lie 10.2 Å apart. In that cell, at one mean-value k-point, away from Γ, VASP relaxed two starting distortions with PBEsol, in which none bound the electron, and then the likeliest of them with r²SCAN. In r²SCAN, at that k-point, the undistorted cell's lowest empty orbital is 60% on B and 40% on N, counting only what lies within spheres about the atoms, which would miss much of it if it is s-like.", "No self-trapped electron was found. From the likeliest starting structure it spread too far to count as localised in both functionals, even when the forces that it exerts on the atoms were artificially increased. So the trapping energy is given as 0. A large polaron, wider than the cell, isn't ruled out.", "The remaining notes are on the crystal's structure and ground state.", "The crystal lies 59 meV per atom above another structure of this formula, a measured one (COD 9008997) in space group P6_3/mmc, whose strongest bonds, judged by their lengths, form layers."]}, "run_times": {"this_property": ["Our DFT code, r²SCAN single point (2 atoms, 9×9×9 k-mesh): 5 s on 4 vCPUs (AMD EPYC).", "Our DFT code, r²SCAN DFPT Γ-point phonons, permittivity and Born charges with their ground state (2 atoms, 9×9×9 k-mesh, 9×9×9 k-mesh for the density and further k-points of its own for the field's response): 5 s on 4 vCPUs (Intel Xeon 6975P-C)."]}}